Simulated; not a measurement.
{"formula": "HfTaMoIr", "space_group": "F-43m", "property": "relaxed structure and formation energy", "method": {"name": "r²SCAN", "program": "our DFT code", "known_error": "On alloys and other crystals with few anions or none in our tests, it missed measured formation enthalpies by 0.05 eV per atom and volumes by 1.5% on average. Its competing phases and elements may have used any of our builds. Put on one zero, their energies agreed within 0.13 meV per atom in nine of ten, but about one magnetic run in fifty ended in another state."}, "notes": ["A learned potential took the relaxation's first steps, and DFT finished it. No distortion of lower symmetry was looked for, except any that an order of spins or orbitals brings, so the crystal may be unstable against one.", "The values with spin–orbit coupling rest on a further run, with no atom moved. All the others leave it out. In our tests on six compounds, our DFT code and VASP differed by 0.01 eV per atom on average in the coupling's effect on the formation energy.", "The hull is built from a list of measured and predicted phases of these elements, in the same method. Most of those were relaxed by a learned potential and then loosely by DFT, which in a few left the potential's cell as it was.", "In our tests the cohesive energies of 22 transition metals missed by 0.4 eV per atom on average, and a compound carries its elements' errors in proportion.", "The states at the Fermi level are averaged over about 0.1 eV.", "Our list of phases has no other structure of this formula, so none was compared."], "values": {"formation_energy_eV_per_atom": -0.613, "energy_above_hull_meV_per_atom": 23, "cohesive_energy_eV_per_atom": 7.38, "band_gap_eV": 0.0, "states_at_fermi_level_per_eV_per_atom": 0.2, "unenhanced_sommerfeld_coefficient_mJ_per_K2_per_mol_of_atoms": 0.47, "density_g_per_cm3": 16.01, "volume_Å3_per_atom": 16.79, "magnetic_order": "none", "formation_energy_with_spin_orbit_eV_per_atom": -0.63, "band_gap_with_spin_orbit_eV": 0.0, "states_at_fermi_level_with_spin_orbit_per_eV_per_atom": 0.18, "dimensions_of_bonding": 3, "is_polar": false, "nearest_neighbours_Å": {"Hf–Mo": 2.79, "Ta–Ir": 2.79, "Ta–Mo": 2.79}, "neighbours": {"Hf": "4 Mo at 2.79 Å, 4 Ir at 2.79 Å and 6 Ta at 3.23 Å", "Ta": "4 Mo at 2.79 Å, 4 Ir at 2.79 Å and 6 Hf at 3.23 Å", "Mo": "4 Ta at 2.79 Å, 4 Hf at 2.79 Å and 6 Ir at 3.23 Å", "Ir": "4 Ta at 2.79 Å, 4 Hf at 2.79 Å and 6 Mo at 3.23 Å"}, "lowest_mixture_of_other_formulas": [{"formula": "Ta6Mo5Ir", "space_group": "Immm", "share_of_atoms": 0.5, "formation_energy_eV_per_atom": -0.337, "structure_is_from": "Alexandria"}, {"formula": "HfIr", "space_group": "Cmcm", "share_of_atoms": 0.25, "formation_energy_eV_per_atom": -1.053, "structure_is_by_analogy": true}, {"formula": "Hf3MoIr2", "space_group": "P-3m1", "share_of_atoms": 0.25, "formation_energy_eV_per_atom": -0.814, "structure_is_by_analogy": true}], "energy_above_that_mixture_meV_per_atom": 23}, "structure": {"cell": {"a": 6.453}, "sites": [["Hf", "4a", 0, 0, 0], ["Ta", "4b", 0.5, 0.5, 0.5], ["Mo", "4c", 0.25, 0.25, 0.25], ["Ir", "4d", 0.75, 0.75, 0.75]], "relaxed_in": "r²SCAN", "before_relaxation": {"source": "a calculated one from the Alexandria database", "space_group": "F-43m", "cell": {"a": 6.482}, "sites": [["Hf", "4a", 0, 0, 0], ["Ta", "4b", 0.5, 0.5, 0.5], ["Mo", "4c", 0.25, 0.25, 0.25], ["Ir", "4d", 0.75, 0.75, 0.75]]}}, "notes_on_the_results": {"notes": ["The formation energy is relative to hcp Hf, bcc Ta, bcc Mo and fcc Ir.", "No lower state came from starting with parallel spins.", "Its electrons could fill whole bands, but these overlap the next by at least 0.79 eV."]}, "run_times": {"relaxation_and_ground_state": ["The learned potential PET-MAD, first guess at the structure, which DFT may not use (4 atoms): 9 s on 4 vCPUs (AMD EPYC).", "Our DFT code, r²SCAN single point, 4 runs (4 atoms): from 6 s (8×8×8 k-mesh, light settings) to 9 s (8×8×8 k-mesh, spin-polarised, light settings) on 4 vCPUs (AMD EPYC), summing to 31 s.", "Our DFT code, r²SCAN relaxation, 2 runs (4 atoms, 4 steps): 9 s (8×8×8 k-mesh) and 21 s (15×15×15 k-mesh) on 4 vCPUs (AMD EPYC).", "Our DFT code, r²SCAN single point with band energies, 3 runs (4 atoms, 9×9×9 k-mesh): from 8 s (bands at 10 k-points) to 16 s (bands at 333 k-points) on 4 vCPUs (AMD EPYC), summing to 36 s.", "Our DFT code, r²SCAN single point with density of states (4 atoms, 13×13×13 k-mesh): 15 s on 4 vCPUs (AMD EPYC).", "Our DFT code, r²SCAN+SOC single point with density of states (4 atoms, 13×13×13 k-mesh): 14 s on 16 vCPUs (AMD EPYC).", "Together these used 12 vCPU-minutes."]}}